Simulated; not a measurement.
{"formula": "Ir2ZnSn2", "space_group": "Immm", "property": "band gap", "method": {"name": "HSE06, without phonons or spin–orbit coupling", "program": "dft", "known_error": "In our tests HSE06 closed several narrow gaps, of up to 0.3 eV, and an optical one of 0.75 eV. A zero can also be false where the real crystal has a lower symmetry."}, "values": {"band_gap_eV": 0.0, "band_gap_with_spin_orbit_eV": null}, "structure": {"cell": {"a": 4.027, "b": 5.64, "c": 7.785}, "sites": [["Ir", "4g", 0, 0.2638, 0], ["Zn", "2b", 0, 0.5, 0.5], ["Sn", "4i", 0, 0, 0.3001]], "relaxed_in": "r²SCAN", "starting_structure": "a calculated one from the Alexandria database"}, "ground_state": {"method": "r²SCAN", "program": "dft", "energy_above_hull_meV_per_atom": 77, "band_gap_eV": 0.0, "band_gap_with_spin_orbit_eV": 0.0, "magnetic_order": "none"}, "notes_on_the_results": {"notes": ["HSE06 with spin–orbit coupling wasn't run, since so plain a metal would have no gap with it either."]}, "run_times": {"this_property": ["HSE06 single point with band energies (5 atoms, 256 k-points, bands at 7 k-points): 11 s on 16 vCPUs (AMD EPYC)."]}}